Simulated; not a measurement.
{"formula": "Li2SO4·H2O", "space_group": "P2_1", "property": "the electronic and static permittivities, Born charges and optical vibrations at Γ", "method": {"name": "the dielectric response, starting from the crystal as relaxed in HSE06+D3", "program": "our DFT code", "run_in": "HSE06+D3", "as_run": ["Our DFT code calculated the response to a field and the vibrations at Γ by perturbation theory in HSE06+D3, for the relaxed crystal. The force constants come from a coarser k-mesh than usual, and are corrected by the change that r²SCAN shows between the two."], "by_quantity": ["birefringence: HSE06+D3, of the electrons alone, at long wavelengths; in size", "refractive index: HSE06+D3, of the electrons alone, at long wavelengths"], "in_general": "Perturbation theory gives the electronic permittivity and, except in most magnets, the Born charges. Where it can't take the ground state's functional, another stands in. Harmonic vibrations give the ions' part. Against measurements, r²SCAN's electronic permittivity was typically 5% off (HSE06's 2%), at worst 31% high or 66% low, and the top frequency 3%. Across 120 crystals, r²SCAN's static permittivity was typically 4% off below 20, and 21% above. Our DFT code gives the electrons' response and force constants. A repeat uses VASP. Our own scripts take slopes where runs give only forces or Berry phases, impose symmetry and sum rules, find the modes, and apply Gonze and Lee's formulas."}, "notes": ["Our DFT code calculated the response to a field and the vibrations at Γ by perturbation theory in HSE06+D3, for the relaxed crystal. The force constants come from a coarser k-mesh than usual, and are corrected by the change that r²SCAN shows between the two."], "values": {"electronic_permittivity": 2.17, "static_permittivity": 5.6, "refractive_index": 1.474, "birefringence": 0.033, "lowest_optical_vibration_at_Γ_in_cm⁻¹": 72, "highest_vibration_at_Γ_without_the_longitudinal_shift_in_cm⁻¹": 3719, "highest_vibration_at_Γ_with_the_longitudinal_shift_in_cm⁻¹": 3732}, "structure": {"cell": {"a": 5.394, "b": 4.768, "c": 8.059, "beta": 107.27}, "sites": [["Li", "2a", 0.0579, 0, 0.3958], ["Li", "2a", 0.1949, 0.5077, 0.008], ["H", "2a", 0.4713, 0.9085, 0.3135], ["H", "2a", 0.4964, 0.649, 0.546], ["S", "2a", 0.2115, 0.0091, 0.7929], ["O", "2a", 0.0586, 0.1197, 0.6222], ["O", "2a", 0.1096, 0.1276, 0.9287], ["O", "2a", 0.1819, 0.7013, 0.7912], ["O", "2a", 0.4143, 0.975, 0.4096], ["O", "2a", 0.4838, 0.0877, 0.8258]], "relaxed_in": "HSE06+D3", "starting_structure": "a measured one from the Crystallography Open Database"}, "notes_on_the_results": {"notes": ["Electronic permittivity ε∞, with the ions held: 2.22 along b, and from 2.12 to 2.17 in the plane of a and c, with a mean of 2.17. Well below the gap and above the vibrations, the mean gives a refractive index of 1.474, and the birefringence is 0.033.", "Born charges in e, as means over directions, with their range over an element's sites: Li +1.04 to +1.08, H +0.53 to +0.54, S +3.44, O −1.42 to −1.01.", "Static permittivity, with the ions free and the cell held: 8.41 along b, and from 4.09 to 4.44 in the plane of a and c, with a mean of 5.65. Of the 3.48 that the ions add to the mean, 0.82 comes from the vibration at 72 cm⁻¹ (kinetic energy 80% O and 13% H), 0.34 from that at 399 cm⁻¹ (53% H, 26% Li and 20% O) and 0.29 from that at 382 cm⁻¹ (69% Li and 30% O). The polar vibrations' mean frequency, weighted by what each adds and taken over inverse squares, is 132 cm⁻¹.", "Optical vibrations at Γ, without the longitudinal shift, run from 72 to 3719 cm⁻¹, and number 57. The lowest one's kinetic energy is 80% O and 13% H, and the highest one's 93% H. With the field that a long polar wave brings, the highest frequency in any direction is 3732 cm⁻¹."]}, "run_times": {"this_calculation": ["Our DFT code, HSE06+D3 DFPT Γ-point phonons with their ground state (20 atoms, 18 k-points): 18 min on 16 vCPUs (Intel Xeon).", "Our DFT code, r²SCAN DFPT Γ-point phonons with their ground state, 2 runs (20 atoms): 80 s (18 k-points) and 6.3 min (48 k-points) on 16 vCPUs.", "Our DFT code, HSE06 single point (20 atoms, 12 k-points): 16 s on 16 vCPUs (AMD EPYC).", "Our DFT code, HSE06 DFPT permittivity and Born charges with their ground state (20 atoms, 12 k-points): 64 s on 16 vCPUs (AMD EPYC).", "Together these used 7.2 vCPU-hours."]}}